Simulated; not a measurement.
{"property": "energy of a planar fault", "host": "BAs", "host_structure": "zinc-blende", "fault": "intrinsic stacking fault on (1 1 1)", "condition": "2×10²⁰ free holes per cm³", "series": ["The intrinsic stacking fault on (1 1 1) in zinc-blende BAs, by free carriers"], "definition": "The energy is the excess over the perfect crystal, for each unit of the fault's area. The carriers have a uniform background of opposite charge in place of dopants, in the neutral crystal's lattice. The smearing weakens their binding, and a deep level can draw only on the carriers of this short cell.", "method": "r²SCAN, with plane waves and PAW, in a periodic cell of 34 atoms with no vacuum, and one fault in its 47 Å. The stacking defines the structure, so none was searched for. The atoms and the cell relaxed along the normal, keeping the threefold symmetry. The plane waves faded out smoothly about a cutoff of 390 eV, with Gaussian smearing of 0.1 eV, and energies are taken to zero width. It was relaxed on 15×15×1 k-points, and its energy is on 30×30×2. The DFT code's search for lower electronic states ran on each final structure, and included magnetic ones. HSE06, PBEsol and LDA repeated it as single points on r²SCAN's structures, at 300, 300 and 300 eV. The structures were scaled by 0.997 for PBEsol and 0.989 for LDA, which brings the pure host to that functional's own volume. HSE06 took the coarser mesh, and its energies add r²SCAN's change from that to the finer one. There is no spin–orbit coupling, and no vibration or temperature. Neighbours are listed out to 2.53 Å, or to 1.22 times the nearest one's distance if that is more.", "known_errors": "Against measured intrinsic, I2 and single Shockley faults in 20 semiconductors, the median error was 10% (6 mJ/m²) in r²SCAN, 11% in HSE06, 18% in PBEsol and 29% in LDA. r²SCAN missed by a factor of 1.7 to 4.6 in ZnO, where it was low, and in GaN, InN, BeO, ZnS and ZnSe, where it was high. Other stackings' energies weren't checked. Cells half as long again moved 14 faults' energies by 1.2 mJ/m² (0.5%) on average, and at most by 9 (2.5%). The effect of strain or of carriers hasn't been checked against measurements.", "fault_energy_mJ_per_m2": {"r2SCAN": 56.2, "HSE06": 52.0, "PBEsol": 28.0, "LDA": 27.9}, "agreement": "The methods agree on the sign. They span 28.3, or 69% of their mean size.", "at_the_fault_r2SCAN": {"energy_for_each_cell_of_the_plane_meV": 34.8, "area_of_that_cell_ang2": 9.91, "on_the_coarser_mesh_mJ_per_m2": 54.2, "expansion_along_the_normal_ang": 0.052, "layers_by_cubic_or_hexagonal_stacking": "cccccccchhccccccc", "nearest_inequivalent_atoms": [{"element": "B", "height_ang": -5.2, "stacking": "cubic", "neighbours_ang": "4 As at 2.071", "bader_charge_e": 0.21}, {"element": "As", "height_ang": -3.13, "stacking": "cubic", "neighbours_ang": "4 B at 2.072", "bader_charge_e": -0.2}, {"element": "B", "height_ang": -2.44, "stacking": "hexagonal", "neighbours_ang": "3 As at 2.073, 1 As at 2.090", "bader_charge_e": 0.2}, {"element": "As", "height_ang": -0.35, "stacking": "hexagonal", "neighbours_ang": "3 B at 2.075, 1 B at 2.090", "bader_charge_e": -0.2}, {"element": "B", "height_ang": 0.35, "stacking": "hexagonal", "neighbours_ang": "3 As at 2.075, 1 As at 2.088", "bader_charge_e": 0.2}, {"element": "As", "height_ang": 2.44, "stacking": "hexagonal", "neighbours_ang": "3 B at 2.074, 1 B at 2.088", "bader_charge_e": -0.21}, {"element": "B", "height_ang": 3.14, "stacking": "cubic", "neighbours_ang": "1 As at 2.068, 3 As at 2.074", "bader_charge_e": 0.21}, {"element": "As", "height_ang": 5.2, "stacking": "cubic", "neighbours_ang": "4 B at 2.071", "bader_charge_e": -0.2}]}, "perfect_crystal_r2SCAN": {"space_group": "F-43m (216)", "unstrained_cell_to_which_the_indices_refer": {"a_ang": 4.785, "b_ang": 4.785, "c_ang": 4.785, "alpha": 90.0, "beta": 90.0, "gamma": 90.0}, "bulk_modulus_at_fixed_shape_and_sites_GPa": 141, "unstrained_gap_eV": 1.38, "atoms": [{"element": "As", "neighbours_ang": "4 B at 2.072", "bader_charge_e": -0.21}, {"element": "B", "neighbours_ang": "4 As at 2.072", "bader_charge_e": 0.21}]}, "structure_r2SCAN": {"space_group": "P3m1 (156)", "cell_ang": [[3.383, 0.0, 0.0], [1.692, 2.93, 0.0], [0.0, 0.0, 47.013]], "atoms_ang": ["B 0.000 0.000 -0.024", "As 0.000 0.000 2.047", "B 3.383 1.953 2.738", "As 3.383 1.953 4.809", "B 1.692 0.977 5.501", "As 1.692 0.977 7.572", "B 0.000 0.000 8.264", "As 0.000 0.000 10.335", "B 3.383 1.953 11.026", "As 3.383 1.953 13.097", "B 1.692 0.977 13.789", "As 1.692 0.977 15.860", "B 0.000 0.000 16.552", "As 0.000 0.000 18.622", "B 3.383 1.953 19.315", "As 3.383 1.953 21.384", "B 1.692 0.977 22.079", "As 1.692 0.977 24.168", "B 3.383 1.953 24.869", "As 3.383 1.953 26.956", "B 1.692 0.977 27.654", "As 1.692 0.977 29.722", "B 0.000 0.000 30.413", "As 0.000 0.000 32.484", "B 3.383 1.953 33.175", "As 3.383 1.953 35.246", "B 1.692 0.977 35.938", "As 1.692 0.977 38.009", "B 0.000 0.000 38.700", "As 0.000 0.000 40.771", "B 3.383 1.953 41.463", "As 3.383 1.953 43.534", "B 1.692 0.977 44.226", "As 1.692 0.977 46.297"]}, "run_times": ["r²SCAN relaxation of the perfect crystal, in the DFT code (2 atoms): 7 s on 8 vCPUs (AMD EPYC).", "r²SCAN relaxation of a fault, with single points of it and of the perfect crystal, in the DFT code (34 atoms): 588 s on 16 vCPUs (Intel Xeon 6975P-C).", "HSE06 single points on r²SCAN's structures, in the DFT code (34 atoms): 781 s on 16 vCPUs (AMD EPYC 9755).", "PBEsol search for the perfect crystal's volume, in the DFT code (2 atoms): 7 s on 8 vCPUs (AMD EPYC).", "PBEsol single points on r²SCAN's structures, in the DFT code (34 atoms): 401 s on 16 vCPUs (AMD EPYC 9755).", "LDA search for the perfect crystal's volume, in the DFT code (2 atoms): 5 s on 8 vCPUs (Intel Xeon).", "LDA single points on r²SCAN's structures, in the DFT code (34 atoms): 295 s on 16 vCPUs (Intel Xeon)."]}